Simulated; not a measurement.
{"formula": "CdZn4Se5", "space_group": "I-4m2", "property": "barrier to an atom's migration", "of": {"atom": "Se", "mechanism": "interstitial", "path": "the easiest"}, "method": {"name": "r²SCAN in a supercell, on paths from nudged elastic bands in the learned potential PET-MAD", "program": "The DFT code, with UPET 0.3.1 and ASE 3.30 for the paths", "known_error": "For insulators' own interstitials we have compared only four barriers with measurements, and plain r²SCAN was 0.2 to 0.4 eV too low for F in three fluorites, and 0.06 for Ag in AgBr."}, "notes": ["The barrier is the least energy, above the lowest form of one isolated interstitial, at which the hops that were found join into an endless path. The energy to make the interstitial, its binding to other defects, and zero-point motion are left out.", "The supercell has 90 atoms and repeats every 12.2 Å, with the crystal's lattice held. The supercell is neutral, but its interstitial may pass charge to the crystal's bands, and a real one may be charged.", "The potential's own figures, the hops' lengths, the neighbours at the saddle and the size corrections come from structures that the learned potential PET-MAD relaxed and DFT didn't. The potential was trained on r²SCAN.", "Each energy has its own size correction, for the strain between the defect and its periodic copies, which the potential finds in a cell of 180 atoms.", "For such a defect a potential can be much farther from DFT than for a simple ion in a salt.", "An element's sites are numbered in the order in which the structure lists them.", "The search follows a limited number of forms and hops, and can miss a lower path.", "Fixed settings of the search for hops, unless a run says otherwise: BFGS relaxes the defect's forms to 0.015 eV/Å or for 150 steps, whichever comes first. Each hop is first relaxed halfway along, in up to 5 of the roomiest ways past the atoms in between. Only hops that may bear on a barrier, and a few more, get a band, by one of those ways. Another way gets one only if its middle lies below that band's top, so a lower way can be missed. A band starts with 5 to 9 images between its ends, and has springs of 1 eV/Å² and the improved tangent. FIRE moves it to 0.3 eV/Å or for 25 steps, and then, with its top image climbing and looser limits for the others, to 0.04 eV/Å or for 80 steps. A band that passes a resting place is split there. A top image that hasn't settled is then moved on its own, by BFGS. A hop is given up if its ends relax to other places, if over 0.12 eV/Å is left on its top image, or if an atom jumps over 2.2 Å between images. In a larger cell BFGS relaxes each form and saddle to 0.01 eV/Å or for 110 steps, with a saddle kept from moving along its unstable mode, or along its band if none is found. It counts as lost there if its fastest atom's distance to one of its 4 nearest neighbours changes by over 0.3 Å. Any band still running 120 minutes into the search is stopped, and so is any relaxation at 180 minutes.", "Fixed settings of the denser bands in PET-MAD: up to 12 hops that still have no saddle, and may decide the easiest path or the barrier that was asked for, get such bands from two starts, and keep the lower. Those have 7 to 35 images between their ends, whatever number the run has set, and springs of 5 eV/Å². FIRE moves them whole for up to 250 steps, and only then do their top images climb, by BFGS. They are given up 220 minutes into the search, and in this potential the search's other two limits on time are 180 minutes longer than usual.", "Fixed settings of DFT's correction of a hop: it takes up to 10 quasi-Newton steps, which start from the potential's force constants and move no atom over 0.2 Å. They end once the next is predicted to change the energy by under 0.02 eV, or 0.06 after the last that is allowed, and that change is added. A saddle whose first forces reach 0.15 eV/Å (rms) is also tested by a step off it, if any step is left.", "The remaining notes are on the crystal's structure and ground state.", "The gap in r²SCAN is typically 20 to 30% too narrow, by our tests."], "caution": "Some of these results are doubtful; see the notes after them.", "values": {"barrier_eV": 0.31, "path_crosses_the_crystal": "along a, or along a like direction in a separate row", "hops_calculated_in_DFT": [{"between": "form A and form A", "atoms_move_by_Å": [1.63, 1.32, 1.32], "saddle_above_the_lowest_form_eV": 0.31}], "neighbours_of_the_atom_that_moves_farthest": {"at_the_limiting_saddle": "1 Zn at 2.29 Å and 4 Cd at 3.24 Å", "nearest_other_atom_there": "Se at 2.63 Å", "nearest_Zn_there_had_they_not_moved": "1.79 Å"}, "size_correction_in_the_barrier_eV": 0.02, "by_the_learned_potential_alone": {"barrier_eV": 0.37, "energies_along_the_limiting_hop_without_size_correction_eV": [0.0, 0.09, 0.29, 0.34, 0.28, 0.08, 0.0], "limiting_hop_bows_by_Å": 0.1}}, "structure": {"cell": {"a": 4.057, "c": 28.986}, "sites": [["Cd", "2a", 0, 0, 0], ["Zn", "4e", 0, 0, 0.2019], ["Zn", "4e", 0, 0, 0.3944], ["Se", "2c", 0, 0.5, 0.25], ["Se", "4f", 0, 0.5, 0.0578], ["Se", "4f", 0, 0.5, 0.6537]], "relaxed_in": "r²SCAN", "starting_structure": "a calculated one from the Materials Project"}, "ground_state": {"method": "r²SCAN", "program": "dft", "energy_above_hull_meV_per_atom": 9, "magnetic_order": "none"}, "notes_on_the_results": {"notes": ["As the potential relaxes it, without DFT, the interstitial can rest in several forms. Form A is a pair of Se atoms 2.42 Å apart, in place of one on a site of Se2. Form B, which is 0.53 eV higher, is a pair of Se atoms 2.35 Å apart, in place of one on a site of Se2. Form C, which is 0.70 eV higher, is a pair of Se atoms 2.40 Å apart, in place of one on a site of Se3. Form D, which is 0.74 eV higher, is a pair of Se atoms 2.39 Å apart, in place of one on a site of Se1.", "For the interstitial and the saddle, DFT's energy is that of a structure which the potential relaxed and DFT didn't, since DFT's forces on it were already small.", "The interstitial and the saddle were both started with a spin, and ended with none.", "On the potential's interstitial and saddle, r²SCAN found forces of 0.02 eV/Å (rms), for which the change from relaxing, under 0.02 eV, was only estimated.", "Of 40 candidate hops, the potential has a finished band for 19. The search dropped 10 of the 40 beforehand, for lying over about 5 eV halfway or for sliding to another resting place. With no correction for the cell's size, it has the limiting hop's top at 0.34 eV. The lowest hops that this calculation left to the potential are one from form B to form B, of 1.15 Å along a, with its top at 0.55 eV; one from form B to form B, of 1.56 Å along a, at 0.59 eV; one from form A to form B, in which 2 atoms move together, by 1.87 and 0.88 Å, at 0.69 eV. Those with no finished band include one from form A to form A, in which 3 atoms move, by 2.60, 1.32 and 1.32 Å, whose roughly relaxed middle lies at 0.78 eV (though its saddle is probably over 0.83).", "By the potential alone, on structures that it relaxed and with its size corrections, joining hops into one network in the ab plane takes 0.51 eV more than its own easiest path.", "Joining hops into one network in all three directions takes 0.83 eV, by a calculation that rests partly on structures which only the potential relaxed.", "In the supercell the potential has 0.34 eV for the saddle that limits its own easiest path, and on the same structures, with no atom moved, a second potential, PET-OMat, has 0.27 eV.", "The remaining notes are on the crystal's structure and ground state.", "Learned potentials relaxed some other structures of this formula and put them higher, and DFT didn't calculate them, so one may still be lower."]}, "run_times": {"this_property": ["The learned potential PET-MAD, relaxations and nudged elastic bands for an interstitial's hops, then single points of the smaller cell in PET-OMat (91 atoms, at least 19 paths, minima and saddles relaxed again with 181 atoms): 38 min on 16 vCPUs (AMD EPYC).", "The learned potential PET-MAD, finite-difference Hessian to precondition DFT's steps, 2 runs (91 atoms): 90 to 94 s each on 4 vCPUs (AMD EPYC).", "r²SCAN single point, 2 runs (91 atoms, 1 k-point, spin-polarised): 43 to 46 s each on 16 vCPUs (AMD EPYC).", "Together these used 11 vCPU-hours."]}}